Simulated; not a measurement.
{"formula": "Pd3P2S8", "space_group": "P-3m1", "property": "relaxed structure and ground state", "method": {"name": "revPBE+D3", "program": "dft", "in_general": "The crystal is relaxed with density functional theory in a plane-wave PAW code, using revPBE+D3, with spin. That is revPBE, a GGA functional, with the D3(BJ) correction for dispersion forces. DFT starts from a learned potential's guess (PET-MAD or PET-OMat) where that lies near the starting structure, and from the starting structure too where the guess goes far. A few collinear magnetic orders are tried wherever a moment survives, and the relaxation keeps the starting symmetry unless such an order lowers it. All this is at 0 K, for perfectly ordered crystals, without zero-point energy, spin–orbit coupling or a Hubbard U."}, "structure": {"cell": {"a": 6.646, "c": 7.221}, "sites": [["Pd", "3e", 0.5, 0, 0], ["P", "2d", "1/3", "2/3", 0.3422], ["S", "2d", "1/3", "2/3", 0.6079], ["S", "6i", 0.1734, 0.8266, 0.1949]], "relaxed_in": "revPBE+D3", "starting_structure": "a measured one from the Crystallography Open Database", "before_relaxation": {"space_group": "P-3m1", "cell": {"a": 6.836, "c": 7.239}, "sites": [["Pd", "3e", 0.5, 0, 0], ["P", "2d", "1/3", "2/3", 0.3], ["S", "2d", "1/3", "2/3", 0.58], ["S", "6i", 0.174, 0.826, 0.177]]}}, "values": {"volume_Å3_per_atom": 21.25, "density_g_per_cm3": 3.83, "formation_energy_eV_per_atom": -0.266, "band_gap_eV": 1.36, "least_direct_gap_eV": 1.54, "magnetic_order": "none"}, "measured": ["Measured at an unlisted temperature: a = 6.836 Å and c = 7.239 Å (Bither et al., Journal of Solid State Chemistry 3, 300, 1971; COD 1527147). The relaxed volume is 5.7% smaller. In the measured cell, the relaxed fractional coordinates put every atom within 0.31 Å of its measured place."], "notes_on_the_results": {"notes": ["Relaxed Pd₃P₂S₈: space group P-3m1, 13 atoms in the primitive cell, 21.25 Å³ per atom, 3.83 g/cm³", "Neighbours: Pd has 4 S at 2.35 Å [PdS₄ square, angles 85 to 95°]. P has 4 S (1 at 1.92 and 3 at 2.13 Å). S1 has 1 P at 1.92 Å. S2 has 1 P at 2.13 Å and 2 Pd at 2.35 Å. The shortest Pd–Pd distance is 3.32 Å.", "The strongest bonds, judged by their lengths, form layers, and the shortest contact between those is Pd–S at 3.42 Å.", "DFT ends in this structure both from the starting structure and from a learned potential's guess.", "Formation energy: −0.266 eV per atom, from fcc Pd (space group Fm-3m), black P (space group Cmce; measured enthalpies start from red P or else from white P, which lies higher) and orthorhombic S₈ (space group Fddd).", "Magnetism: no moments survive from a start with parallel spins.", "Band gap (revPBE+D3): 1.36 eV, indirect, from A to K. The least direct gap is 1.54 eV, at K."]}, "run_times": {"this_calculation": ["revPBE+D3 single point, 2 runs (13 atoms, 48 k-points, spin-polarised): 7 s each on 4 vCPUs (AMD EPYC).", "revPBE+D3 relaxation, 4 runs (13 atoms): from 5 s (48 k-points, 2 steps) to 13 s (3×3×3 k-mesh, 8 steps) on 4 vCPUs (AMD EPYC), summing to 35 s.", "revPBE+D3 single point with band energies, 3 runs (13 atoms, 48 k-points): from 5 s (bands at 19 k-points) to 9 s (bands at 55 k-points) on 4 vCPUs (AMD EPYC), summing to 21 s.", "s-dftd3, D3 dispersion energies at several volumes (13 atoms): 1 s on 4 vCPUs (AMD EPYC).", "Together these used 4.7 vCPU-minutes."]}}